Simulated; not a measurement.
{"material": "A free film of monoclinic (P2₁/c) ZrO2 with (100) faces, 2 layers of cations thick, at its crystal's own lattice, bare", "series": ["A free film of ZrO2 with faces that come from the fluorite cube's {100}, 2 layers of cations thick, at its crystal's own lattice, bare. What changes is the phase and its face.", "A free film of monoclinic (P2₁/c) ZrO2 with (100) faces, at its crystal's own lattice, bare. What changes is the thickness.", "A free film of a compound in the phase monoclinic (P2₁/c) with (100) faces, 2 layers of cations thick, at its crystal's own lattice, bare. What changes is the compound."], "method": "Plane-wave PAW DFT in VASP 6.6.1, with static nuclei and a 600 eV cutoff, on a neutral periodic film of Zr4O8 with 14 Å of vacuum and a dipole correction. It was cut from the crystal's r²SCAN+rVV10 structure (indexed on a cell of 5.130, 5.234 and 5.291 Å at 90.0°, 99.1° and 90.0°), with a face of 5.234 × 5.291 Å at 90.0°. Energies are on a 2×2 k-mesh that is shifted off Γ. Levels are on a 2×2 one with Γ, which can miss a band's edge, and so are HSE06's energies, as differences from r²SCAN+rVV10's. One-shot HSE06 is HSE06's energy and levels on r²SCAN+rVV10's orbitals, without self-consistency. There is no vibrational energy, substrate or electrode. The learned potential PET-MAD, with an electrostatic term of ours, relaxed 154 arrangements of a face on 1 cut between the layers of cations, with the inside held, and then 10 whole films. It also relaxed 5 starts made from the forms that like films take at another thickness or strain, in a smaller cell or in a like compound. With steps from PET-MAD, r²SCAN+rVV10 relaxed 2 structures, and this is the lowest that keeps the phase. The others ended -0.78 eV from it. No larger cell was searched, and no other phase unless this film or a like one fell into it. Every atom was free, with no symmetry. The other functionals' values are single points on that structure and on its crystal's. By our own marks, a film keeps its phase if at most a twentieth of its middle layers' bonds break, as few are new, and as vectors they lie within 0.42 Å of the crystal's on average. A bond that moves by over 1.2 Å counts as broken.", "known_errors": ["r²SCAN+rVV10's bare surface energies, as means over Wulff shapes, against 17 measured on oxides, nearly all by calorimetry on powders: 28% off on average (our mark is 25%), and 7 are too large in size; the changes between them are 79% off (mark 50%), and 37 of 49 go the right way. This missed our marks. The measurements disagree too: monoclinic ZrO2 has 3.45 J/m² by its heat of solution (Radha et al., 2009), and 1.93 by that of adsorbing water (Drazin and Castro, 2015).", "r²SCAN+rVV10's shifts of the outer atoms, against 18 from diffraction on TiO2, Al2O3, MgO and ZnO: 64% off on average (our mark is 40%), and 12 are too large in size; 16 of 18 have the right sign. This missed our marks.", "The crystals' ionisation energies in HSE06, one-shot or self-consistent, against 9 from photoemission on oxides and GaN: 7% off on average (our mark is 10%), and 3 are too large in size; the changes between them are 71% off (mark 50%), and 24 of 27 go the right way. This missed our marks.", "A search with twice the effort, from another seed, found a lower form, by over 0.02 J/m², in 0 of 40 bare films that keep their phase. The largest gain was 0.00 J/m², or 0% of their mean surface energy.", "The records give the forms so found, but a film with no such start may have missed as much.", "In PBEsol, Quantum ESPRESSO's energies for each area differ from VASP's by 1.1% on average, in 82 of our bare films.", "On average over the 319 of our bare ZrO2 films that had both, one-shot HSE06 differs from self-consistent HSE06 by 0.2% in the energy for each area, +0.05 eV (+0.6%) in the ionisation energy and +0.12 eV (+2.4%) in the gap."], "doubts": ["Some of these results are doubtful; see the notes after them."], "thickness_at_the_crystal's_density_nm": 0.51, "r²SCAN+rVV10_phase": "Of the 16 bonds that its middle has as cut, it has broken 0, and it has made 0 new. As vectors they lie 0.26 Å from the crystal's. The coordination there is 5.1. So it keeps its phase. It is only metastable, as another film that was found lies 0.78 eV a cell (194 meV per cation) lower in r²SCAN+rVV10, at the same lattice. Of the 12 bonds that that one's middle has as cut, it has broken 6, and it has made 2 new. As vectors they lie 1.27 Å from the crystal's. The coordination there is 4.8. So it has left its phase, as it was cut.", "energies": {"about": "The film's energy over that of its crystal, for the area of its two faces, so it's their mean.", "surface_energy_J_per_m2": {"r²SCAN+rVV10": 1.808, "r²SCAN": 1.604, "PBEsol": 1.471, "LDA": 1.69, "one-shot HSE06": 1.49, "HSE06": 1.489, "spread_as_percent_of_the_main_value": 19}, "the_compound's_usual_phase": "monoclinic (P2₁/c)", "the_film's_energy_over_that_phase's_crystal_meV_per_cation": {"r²SCAN+rVV10": 1562.3, "r²SCAN": 1386.6, "PBEsol": 1271.3, "LDA": 1460.4, "one-shot HSE06": 1288.0, "HSE06": 1286.5}}, "r²SCAN+rVV10_stress": {"about": "The film's stress beyond its crystal's, as the mean of its two faces. It's positive where a face would shrink, and x is along the cell's first axis.", "surface_stress_N_per_m": {"xx": 0.03, "yy": -1.16, "xy": 0.0}}, "levels_eV": {"the_top's_vacuum_over_the_bottom's": {"r²SCAN+rVV10": 0.0, "r²SCAN": 0.0, "PBEsol": 0.0, "LDA": 0.0, "HSE06": 0.0}, "about_the_edges": "Against the vacuum beside each face. The film's own edges are its last filled and first empty levels, wherever in the film they lie. The crystal's edges are those of the bulk, placed by the mean potential at the middle layers' cations, so they leave out surface states and confinement.", "the_film's_own_edges": {"r²SCAN+rVV10": {"top": {"ionisation_energy": 7.63, "electron_affinity": 3.69}, "bottom": {"ionisation_energy": 7.62, "electron_affinity": 3.69}, "gap": 3.94}, "one-shot HSE06": {"top": {"ionisation_energy": 8.37, "electron_affinity": 3.31}, "bottom": {"ionisation_energy": 8.37, "electron_affinity": 3.31}, "gap": 5.06}, "HSE06": {"top": {"ionisation_energy": 8.36, "electron_affinity": 3.4}, "bottom": {"ionisation_energy": 8.36, "electron_affinity": 3.4}, "gap": 4.96}}, "the_crystal's_edges": {"r²SCAN+rVV10": {"top": {"ionisation_energy": 7.49, "electron_affinity": 3.34}, "bottom": {"ionisation_energy": 7.48, "electron_affinity": 3.34}, "gap": 4.14}, "one-shot HSE06": {"top": {"ionisation_energy": 8.23, "electron_affinity": 2.92}, "bottom": {"ionisation_energy": 8.23, "electron_affinity": 2.92}, "gap": 5.32}, "HSE06": {"top": {"ionisation_energy": 8.25, "electron_affinity": 3.03}, "bottom": {"ionisation_energy": 8.25, "electron_affinity": 3.03}, "gap": 5.22}}}, "r²SCAN+rVV10_structure": {"about": "Coordinations are Hoppe's effective ones, with their weighted bond lengths. An anion's charge is Bader's, with its hydrogens'. A face's anions are those down to 1.2 Å under its outer layer of cations.", "space_group_within_0.05_A": "P2_1/c", "its_cut_leaves_two_like_faces": true, "the_crystal": {"coordination": 6.7, "bond_A": 2.143, "bader_charge_e": 2.67, "anions": ["4 O on 3 cations at 2.10 Å, -1.31 e", "4 O on 4 cations at 2.21 Å, -1.36 e"]}, "layers_of_cations_from_the_top": {"coordination": [5.1, 5.1], "bond_A": [2.076, 2.076], "bader_charge_e": [2.57, 2.57]}, "spacings_between_them_A": [2.117], "their_changes_from_the_crystal's_percent": [-6.5], "each_face's_anions_and_any_foreign_ones_inside": {"top": ["2 O on 2 cations at 1.96 Å, -1.20 e", "2 O on 4 cations at 2.22 Å, -1.37 e"], "bottom": ["2 O on 2 cations at 1.96 Å, -1.20 e", "2 O on 4 cations at 2.22 Å, -1.37 e"]}, "cell_A": [[5.234, 0.0, 0.0], [0.0, 5.291, 0.0], [0.0, 0.0, 18.2]], "fractional_positions": {"O": "0.6875 0.8629 0.6157; 0.8107 0.3630 0.6156; 0.2393 0.8247 0.5237; 0.2589 0.3246 0.5237; 0.7589 0.7911 0.4763; 0.7391 0.2911 0.4763; 0.1872 0.2524 0.3844; 0.3107 0.7524 0.3843", "Zr": "0.9230 0.0645 0.5582; 0.5751 0.5645 0.5581; 0.0751 0.5507 0.4419; 0.4231 0.0507 0.4418"}}, "notes_on_the_results": {"doubts": ["Any faces with which it leaves its phase are passed over, so its faces needn't be those that it has at other thicknesses.", "No barrier towards the lower film was calculated, so this one may only rest on a shoulder on the way there."]}, "run_times": ["a crystal's r²SCAN+rVV10 relaxation in VASP, with steps from PET-MAD, 10 runs (12 to 24 atoms): 274 to 1,537 s each on 16 vCPUs (AMD EPYC, Intel Xeon).", "a search of the faces with the learned potential PET-MAD, 2 runs (12 atoms): 65 to 115 s each on 16 vCPUs (Intel Xeon).", "a film's r²SCAN+rVV10 relaxation in VASP, with steps from PET-MAD, 2 runs (12 atoms): 183 to 194 s each on 8 vCPUs (AMD EPYC, Intel Xeon).", "relaxations with the learned potential PET-MAD (12 atoms): 24 s on 8 vCPUs (AMD EPYC).", "a film's single points in VASP, in r²SCAN+rVV10, r²SCAN, PBEsol and the LDA, with Bader's charges by critic2 (12 atoms): 275 s on 8 vCPUs (AMD EPYC).", "a film's one-shot HSE06 single point in VASP, after one in r²SCAN+rVV10 (12 atoms): 78 s on 16 vCPUs (AMD EPYC).", "a film's HSE06 single point in VASP, after one in r²SCAN+rVV10 (12 atoms): 274 s on 16 vCPUs (AMD EPYC).", "a crystal's single points in VASP, in r²SCAN+rVV10, r²SCAN, PBEsol and the LDA, with Bader's charges by critic2 (12 atoms): 187 s on 8 vCPUs (AMD EPYC).", "a crystal's one-shot HSE06 single point in VASP, after one in r²SCAN+rVV10, 2 runs (12 atoms): 177 to 197 s each on 8 vCPUs (AMD EPYC).", "a crystal's HSE06 single point in VASP, after one in r²SCAN+rVV10 (12 atoms): 854 s on 16 vCPUs (AMD EPYC).", "a crystal's single points in VASP, in r²SCAN+rVV10, r²SCAN, PBEsol and the LDA, with Bader's charges by critic2 (12 atoms): 179 s on 16 vCPUs (AMD EPYC).", "a crystal's HSE06 single point in VASP, after one in r²SCAN+rVV10 (12 atoms): 1,148 s on 32 vCPUs (AMD EPYC).", "a crystal's r²SCAN+rVV10 relaxation in VASP, with steps from PET-MAD, 2 runs (12 atoms): 330 to 446 s each on 8 vCPUs (Intel Xeon)."]}